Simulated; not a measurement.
{"formula": "SrZrV2O8", "space_group": "C2/m", "property": "phonon spectrum", "method": {"name": "harmonic phonons by finite displacements in r²SCAN", "program": "Our DFT code for the forces and phonopy 4.13 for the interpolation, with our own scripts for the force constants and sums", "known_error": "In our tests of r²SCAN, 11 of 136 crystals with a measured structure had an imaginary mode, and in 7 crystals whose lowest mode was at 20i to 73i cm⁻¹, VASP's lay within 9 cm⁻¹ of it."}, "notes": ["The force constants are from frozen waves at 6 distinct wavevectors, on a superlattice that is at least 10 Å across.", "The LO–TO splitting is from Born charges and ε∞ found by perturbation theory in our DFT code with r²SCAN.", "The optical frequencies at Γ are without the shift of the longitudinal modes.", "The zone's boundary is listed only where a wave doubles the cell.", "The dispersion's lines are in the reciprocal axes of the conventional cell, and run from Γ up to the wave that doubles the primitive cell. A point with * is interpolated, which is least sure for the lowest branches, and can make a real mode imaginary. At ζ = 0 the longitudinal modes have their shift for that direction. A mode with * that lies below the lowest calculated one may be the interpolation's own error.", "A negative frequency is an imaginary one.", "Wavevectors q are in the reciprocal axes of the conventional cell.", "The remaining notes are on the crystal's structure and ground state.", "In our tests on thirteen oxides of pentavalent V, the gap in r²SCAN was from 13% narrower than the measured one to 30% wider, and more often wider."], "caution": "Some of these results are doubtful; see the notes after them.", "values": {"has_imaginary_modes": true, "most_imaginary_frequency_cm-1": -33, "most_imaginary_at": "q = (1, 0, 1/2)", "highest_frequency_cm-1": 999, "optical_frequencies_at_gamma_cm-1": [32, 88, 108, 113, 127, 129, 172, 179, 183, 200, 209, 238, 242, 321, 324, 324, 335, 360, 372, 373, 389, 411, 423, 427, 461, 698, 718, 744, 773, 843, 932, 938, 971], "highest_longitudinal_frequency_at_gamma_cm-1": 995, "frequencies_at_zone_boundary_cm-1": {"q = (1, 0, 1/2)": [-33, 49, 57, 110, 119, 122, 132, 135, 153, 157, 181, 191, 194, 216, 236, 239, 278, 300, 313, 336, 347, 348, 387, 401, 416, 431, 443, 488, 710, 731, 791, 852, 870, 931, 942, 979], "q = (1/2, 1/2, 0)": [-25, 55, 65, 89, 106, 108, 137, 142, 162, 179, 181, 191, 206, 222, 258, 268, 280, 295, 308, 316, 340, 345, 383, 407, 416, 430, 440, 488, 733, 750, 753, 856, 870, 938, 944, 969], "q = (0, 0, 1/2)": [-23, 50, 67, 75, 80, 104, 111, 118, 163, 165, 179, 193, 197, 209, 212, 251, 312, 328, 331, 355, 358, 370, 381, 390, 416, 423, 456, 457, 700, 716, 748, 770, 917, 931, 973, 981], "q = (1, 0, 0)": [-5, 19, 79, 81, 107, 119, 130, 135, 151, 167, 175, 192, 197, 230, 230, 247, 282, 297, 311, 336, 340, 361, 388, 398, 422, 422, 425, 507, 707, 733, 789, 861, 864, 916, 953, 987], "q = (1/2, 1/2, 1/2)": [54, 58, 82, 91, 112, 119, 137, 144, 146, 168, 178, 198, 205, 223, 255, 268, 275, 300, 302, 321, 346, 351, 385, 389, 416, 437, 439, 479, 734, 747, 766, 848, 858, 936, 958, 963]}, "dispersion_cm-1": {"(ζ, 0, 0)": {"ζ = 0": [0, 0, 0, 32, 89, 108, 113, 127, 129, 172, 179, 183, 201, 238, 242, 265, 321, 324, 329, 335, 360, 373, 389, 392, 411, 427, 460, 461, 698, 718, 773, 832, 874, 932, 971, 989], "ζ = 5/12*": [-14, 30, 46, 47, 86, 118, 124, 126, 130, 165, 175, 197, 203, 230, 245, 246, 306, 308, 320, 334, 361, 367, 379, 412, 416, 426, 437, 484, 700, 726, 779, 843, 872, 920, 962, 996], "ζ = 1/2*": [-11, 34, 50, 59, 83, 119, 127, 127, 131, 166, 173, 202, 205, 226, 239, 246, 299, 305, 318, 334, 357, 367, 380, 413, 418, 425, 432, 489, 702, 728, 781, 847, 871, 918, 960, 995], "ζ = 1": [-5, 19, 79, 81, 107, 119, 130, 135, 151, 167, 175, 192, 197, 230, 230, 247, 282, 297, 311, 336, 340, 361, 388, 398, 422, 422, 425, 507, 707, 733, 789, 861, 864, 916, 953, 987]}, "(0, ζ, 0)": {"ζ = 0": [0, 0, 0, 41, 88, 113, 115, 127, 129, 172, 179, 187, 200, 209, 242, 295, 321, 324, 335, 337, 360, 372, 373, 389, 423, 427, 442, 461, 718, 744, 773, 843, 901, 932, 938, 971], "ζ = 1/2*": [28, 55, 87, 95, 104, 119, 129, 136, 160, 181, 187, 195, 200, 214, 258, 269, 284, 296, 307, 331, 336, 345, 370, 407, 410, 436, 438, 488, 728, 749, 771, 846, 882, 937, 944, 961], "ζ = 3/4*": [-38, 49, 81, 96, 117, 119, 125, 137, 160, 173, 178, 187, 210, 213, 249, 254, 285, 294, 312, 333, 335, 348, 379, 403, 413, 428, 435, 502, 714, 741, 784, 856, 866, 924, 947, 978], "ζ = 1": [-5, 19, 79, 81, 107, 119, 130, 135, 151, 167, 175, 192, 197, 230, 230, 247, 282, 297, 311, 336, 340, 361, 388, 398, 422, 422, 425, 507, 707, 733, 789, 861, 864, 916, 953, 987]}, "(0, 0, ζ)": {"ζ = 0": [0, 0, 0, 32, 92, 108, 113, 129, 140, 172, 179, 183, 209, 217, 238, 242, 321, 324, 326, 348, 360, 373, 383, 389, 411, 427, 452, 461, 698, 718, 745, 773, 916, 932, 971, 983], "ζ = 1/4*": [12, 31, 44, 56, 86, 107, 113, 122, 146, 175, 177, 188, 205, 212, 224, 249, 316, 327, 328, 352, 359, 372, 382, 390, 413, 426, 453, 460, 699, 718, 746, 772, 916, 932, 972, 982], "ζ = 1/2": [-23, 50, 67, 75, 80, 104, 111, 118, 163, 165, 179, 193, 197, 209, 212, 251, 312, 328, 331, 355, 358, 370, 381, 390, 416, 423, 456, 457, 700, 716, 748, 770, 917, 931, 973, 981]}}, "density_of_states": {"bin_width_cm-1": 50, "percent_of_modes": [4, 7, 11, 11, 7, 6, 11, 7, 9, 3, 0, 0, 0, 0, 5, 3, 2, 3, 4, 4], "percent_imaginary": 0.7}, "mean_frequency_cm-1": null, "zero_point_energy_meV_per_atom": null, "vibrational_entropy_J_per_K_mol_atoms": null, "isochoric_heat_capacity_J_per_K_mol_atoms": null}, "structure": {"cell": {"a": 8.75, "b": 5.747, "c": 7.368, "beta": 91.09}, "sites": [["Sr", "2a", 0, 0, 0], ["Zr", "2c", 0, 0, 0.5], ["V", "4i", 0.3661, 0, 0.7278], ["O", "4i", 0.2318, 0, 0.5587], ["O", "4i", 0.2865, 0, 0.9282], ["O", "8j", 0.025, 0.2457, 0.2911]], "relaxed_in": "r²SCAN", "starting_structure": "a calculated one, made by putting other elements into a structure from the Materials Project or the Crystallography Open Database and relaxing it with the learned potential PET-OMat"}, "ground_state": {"method": "r²SCAN", "program": "our DFT code", "energy_above_hull_meV_per_atom": 4, "magnetic_order": "none"}, "notes_on_the_results": {"notes": ["There are imaginary modes at 4 of the 6 wavevectors that were calculated. The lowest calculated mode is 33i cm⁻¹ at q = (1, 0, 1/2). It has 69% of its kinetic energy on Sr and 27% on O, and moves the atoms mostly along b. Sr moves furthest. So the crystal would distort at 0 K, unless zero-point motion prevents it. Heat can make such a structure stable, which harmonic phonons can't show.", "The sums over the modes don't count as values, since they need every mode to be real. With every imaginary mode, which is 0.7% of all, taken as a real one of the same size, the sums over the zone give a mean frequency of 378 cm⁻¹, a zero-point energy of 70.4 meV per atom, and at 298 K an entropy of 22.0 and a heat capacity of 18.6 J/(K·mol of atoms). The lowest gap in the spectrum runs from 507 to 698 cm⁻¹."]}, "run_times": {"this_property": ["Our DFT code, r²SCAN single point, 27 runs (12 atoms, 128 k-points): 17 to 29 s each on 4 vCPUs (AMD EPYC), summing to 12 min.", "Our DFT code, r²SCAN single point, 74 runs (24 atoms, 64 k-points): 10 to 23 s each on 16 vCPUs (AMD EPYC), summing to 21 min.", "Our DFT code, r²SCAN DFPT permittivity and Born charges with their ground state (12 atoms, 48 k-points, further k-points of its own for the field's response): 12 s on 16 vCPUs (AMD EPYC).", "phonopy, phonon spectrum and thermal properties from given force constants (12 atoms): 4 s on 4 vCPUs (AMD EPYC).", "phonopy, phonon density of states from given force constants (12 atoms): 2 s on 4 vCPUs (AMD EPYC).", "phonopy, phonon dispersion from given force constants (12 atoms): 2 s on 4 vCPUs (AMD EPYC).", "Together these used 6.3 vCPU-hours."]}}